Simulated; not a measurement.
{"formula": "Ta4Ru5Rh", "space_group": "C2/m", "property": "Bader charges", "method": {"name": "r²SCAN, with Bader's analysis of the density", "program": "our DFT code", "known_error": "In our tests on over 100 crystals, our DFT code's and VASP's mean charges of an element differed by 0.01 e in the median, and by about 0.3 e at most, in perchlorates, where our DFT code's match a calculation with all the electrons."}, "notes": ["Sites are numbered by element in the order of the structure's list, and are given only where an element's atoms differ by 0.05 e or more.", "A Bader charge is not an oxidation state: in a salt it's usually smaller, and in an alloy it also counts how the atoms share the space.", "Our own script averages the atoms' charges, and gives any maximum of the density on a bond between two like atoms of a non-metal or metalloid to those atoms.", "Electrons between the atoms, as in an electride, count as an atom's unless the density has a maximum there.", "The values leave out spin–orbit coupling."], "structure": {"cell": {"a": 14.285, "b": 4.204, "c": 5.438, "beta": 110.05}, "sites": [["Ta", "4i", 0.1977, 0, 0.6308], ["Ta", "4i", 0.4152, 0, 0.1504], ["Ru", "2a", 0, 0, 0], ["Ru", "4i", 0.2051, 0, 0.1231], ["Ru", "4i", 0.3858, 0, 0.6412], ["Rh", "2c", 0, 0, 0.5]], "relaxed_in": "r²SCAN", "starting_structure": "a calculated one from the Alexandria database"}, "values": {"mean_charges_e": {"Ta": 1.36, "Ru": -0.9, "Rh": -0.94}, "charges_of_unlike_sites_e": {"Ru1": -0.5, "Ru2": -1.0, "Ru3": -1.01}, "mean_basin_volumes_Å3": {"Ta": 12.8, "Ru": 17.0, "Rh": 17.0}}, "ground_state": {"method": "r²SCAN", "program": "our DFT code", "energy_above_hull_meV_per_atom": 5, "magnetic_order": "none"}, "run_times": {"this_property": ["Our DFT code, r²SCAN single point with Bader charges (10 atoms, 576 k-points): 19 s on 16 vCPUs (AMD EPYC)."]}}